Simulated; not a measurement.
{"fragment": "CCC", "formula": "C3", "face": "Mo(110)", "about": "Part of a network of reactions for the thermal atomic layer deposition of Mo on itself. The slab was cut from the crystal at rev-vdW-DF2's lattice (a = 3.149 Å), and is 6.7 Å thick, with its lowest 50% of atoms held. In rev-vdW-DF2's tests of this slab with Cl, CO and an adatom, a finer k-mesh than the energies' moved an energy of adsorption by up to 0.03 eV (1.5%), a wider cell (where the site was the same) by 0.02 eV (0.8%), and more held layers by 0.02 eV (0.9%), where the percentages are of those energies' mean size. ", "method": "Plane-wave PAW DFT. rev-vdW-DF2 made the structures and vibrations, from starts that learned potentials proposed, and r²SCAN+rVV10, optB88-vdW and RPBE are single points on those structures. optB88-vdW is close kin to rev-vdW-DF2, so their agreement shows little, and RPBE has no dispersion, so it binds large fragments too weakly. A star marks what is adsorbed. Each fragment is alone in its cell on a clean face, where a film that grows is crowded and rough. Energies are electronic, with no zero-point energy unless they say so. The slab is Mo64, with its lowest 32 atoms held, in a cell of 1.12 nm² by 22.5 Å, with a dipole correction. Its k-mesh is 2×2 shifted for structures and 3×3 for energies, which are extrapolated from a Gaussian smearing of 0.2 eV. Each energy had a search for lower electronic states. rev-vdW-DF2's also tested for a magnet, and the other methods have spin only where it found one. Free molecules and solids were relaxed in rev-vdW-DF2 too, in cells and meshes of their own, and each method has one cutoff for them and the slab. Atoms count as bonded within 1.22 times the sum of their covalent radii plus 0.1 Å, and hollows of different stacking aren't told apart. Wavenumbers are with the slab held still, so by the reduced mass the stretch of a bond to one of its atoms is too low, by up to about half where that atom is much the lighter.", "search": "The learned potential PET-MAD relaxed 112 starts, which were made by docking it at random sites. It then tried 64 changes to the lowest. Another learned potential relaxed 144 more starts. DFT relaxed 3 of the proposed structures.", "known_errors": ["Against 9 binding energies of H, O and small molecules on Ru, Rh and Ir, derived from measurements, the mean absolute error was 0.33 eV (29% of the mean size) in rev-vdW-DF2, 0.49 (43%) in r²SCAN+rVV10, 0.33 (29%) in optB88-vdW and 0.29 (25%) in RPBE. In rev-vdW-DF2, all of them were too strong. RPBE's error is mostly that of NH₃ and two alkanes, which it binds too weakly or not at all. In rev-vdW-DF2, 7 differences between them of over 0.2 eV (0.61 on average) were 25% off, and 100% had the right sign. So rev-vdW-DF2 missed our pass mark (0.2 eV and 25%, with differences under 50% off and 85% right in sign). Trends between faces are barely tested. No measured case had a halogen, a precursor or a large ligand, or was on Mo or a compound.", "No measured case had B, Si, P, a bare cluster or a C–C scission, and the error in an energy of formation grows with each atom.", "A random 75 early fragments were searched again, about three times as hard and from another seed. In rev-vdW-DF2 that found a state over 0.1 eV lower (3% of a mean formation energy) in 6 of them, by at most 0.8 eV. The larger ones among them had had about 50 to 65 starts on PET-MAD, where later ones have 112."], "formation_energy_eV": {"reaction": "3 CH4(g) → CCC* + 6 H2(g)", "rev-vdW-DF2": 3.25, "r²SCAN+rVV10": 3.59, "optB88-vdW": 3.34, "RPBE": 4.17, "range": "0.92 eV, 26% of their mean size (0.34 eV without RPBE)", "signs": "agree"}, "formation_energy_per_atom_eV": {"rev-vdW-DF2": 1.08, "r²SCAN+rVV10": 1.2, "optB88-vdW": 1.11, "RPBE": 1.39}, "in_rev-vdW-DF2": {"bonded": "C to 3 Mo (×3)", "bonds_to_the_slab_Å": {"C1–Mo(s)": [2.08, 2.19, 2.2], "C2–Mo(s)": [2.18, 2.26, 2.48], "C3–Mo(s)": [2.08, 2.15, 2.18]}, "own_bonds_Å": {"C1–C2": 1.4, "C2–C3": 1.4}, "bader_charge_e": -1.9, "bader_charges_e": {"C1": -0.71, "C2": -0.47, "C3": -0.72}, "work_function_eV": {"clean": 4.84, "with_it": 5.0}, "d_band_centre_of_the_bonded_atoms_when_clean_eV": -0.21, "largest_move_of_a_slab_atom_Å": 0.22, "wavenumbers_cm-1": "267 352 394 404 495 526 560 991 1299", "poses_and_their_eV_above_it_on_the_structures_mesh": [["C to 3 Mo (×3)", 0.0], ["C to 3 Mo (×2); C to 2 Mo", 0.11]], "structure_Å": "C1 0.00 0.00 1.38; C2 -0.03 1.39 1.53; C3 -0.95 2.44 1.37; Mo(s) -0.29 -1.67 0.17; Mo(s) -1.47 0.84 -0.01; Mo(s) 1.56 0.77 0.04; Mo(s) 0.53 3.34 0.08; Mo(s) -2.28 3.46 0.13"}, "run_times": ["a search for a fragment's poses with the learned potential PET-MAD (67 atoms): 213 s on 16 vCPUs (AMD EPYC).", "relaxations with a learned potential, and not DFT (67 atoms): 13 s on one shared H100.", "rev-vdW-DF2 relaxation of a slab, 4 runs (64 to 67 atoms): 29 to 79 s each on 16 vCPUs (AMD EPYC).", "rev-vdW-DF2 single point on a slab, with a search for lower electronic states, 3 runs (64 to 67 atoms): 19 to 242 s each on 16 vCPUs (AMD EPYC).", "r²SCAN+rVV10 single point on a slab, with a search for lower electronic states, 2 runs (64 to 67 atoms): 123 to 154 s each on 16 vCPUs (AMD EPYC).", "optB88-vdW single point on a slab, with a search for lower electronic states, 2 runs (64 to 67 atoms): 37 to 72 s each on 16 vCPUs (AMD EPYC).", "RPBE single point on a slab, with a search for lower electronic states, 2 runs (64 to 67 atoms): 31 to 32 s each on 16 vCPUs (AMD EPYC).", "rev-vdW-DF2 force constants of an adsorbate by finite differences in the DFT code (67 atoms): 259 s on 16 vCPUs (AMD EPYC)."]}